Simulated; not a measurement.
{"formula": "La2Co3Si", "space_group": "R-3m", "property": "relaxed structure and formation energy", "method": {"name": "r²SCAN", "program": "dft", "known_error": "On magnetic metals in our tests, it missed measured formation enthalpies by 0.08 eV per atom and volumes by 2% on average. Its competing phases and elements may have used any of our builds. Put on one zero, their energies agreed within 0.13 meV per atom in nine of ten, but about one magnetic run in fifty ended in another state."}, "notes": ["A learned potential took the relaxation's first steps, and DFT finished it. No distortion of lower symmetry was looked for, except any that an order of spins or orbitals brings, so the crystal may be unstable against one.", "The hull is built from a list of measured and predicted phases of these elements, in the same method. Most of those were relaxed by a learned potential and then loosely by DFT, which in a few left the potential's cell as it was.", "In our tests the cohesive energies of 22 transition metals missed by 0.4 eV per atom on average, and a compound carries its elements' errors in proportion.", "The states at the Fermi level are averaged over about 0.1 eV.", "The formation energy is relative to double hcp La, ferromagnetic fcc Co (lower in r²SCAN than its usual form) and diamond Si.", "Our list of phases has no other structure of this formula, so none was compared.", "r²SCAN puts the magnetic metals Cr, Fe and Co too low in energy beside many of their compounds, so one that has been made can seem unstable, most of all where that element is among its competing phases. In our tests, the formation energies of CoSb, Co₂P, Zr₂Co, HfCo₂, FeGe, FeSi and Cr₃Si lay about 0.1 to 0.2 eV per atom above measured ones, but those of Pt's alloys with Cr or Fe (CrPt₃, FePt, FePt₃ and Fe₃Pt) lay about as far below."], "caution": "Some of these results are doubtful; see the notes after them.", "structure": {"cell": {"a": 5.521, "c": 11.305}, "sites": [["La", "6c", 0, 0, 0.3629], ["Co", "9d", 0.5, 0, 0.5], ["Si", "3a", 0, 0, 0]], "relaxed_in": "r²SCAN", "before_relaxation": {"source": "a guess, made by putting other elements into a known structure and scaling its cell", "space_group": "R-3m", "cell": {"a": 5.382, "c": 11.845}, "sites": [["La", "6c", 0, 0, 0.3732], ["Co", "9d", 0.5, 0, 0.5], ["Si", "3a", 0, 0, 0]]}}, "values": {"formation_energy_eV_per_atom": -0.121, "energy_above_hull_meV_per_atom": 223, "cohesive_energy_eV_per_atom": 4.57, "band_gap_eV": 0.0, "states_at_fermi_level_per_eV_per_atom": 0.56, "unenhanced_sommerfeld_coefficient_mJ_per_K2_per_mol_of_atoms": 1.31, "density_g_per_cm3": 8.06, "volume_Å3_per_atom": 16.58, "magnetic_order": "ferrimagnetic", "kind_of_order_is_decided_in_this_method": false, "net_moment_μB_per_formula_unit": 0.29, "dimensions_of_bonding": 3, "is_polar": false, "nearest_neighbours_Å": {"Co–Si": 2.47, "La–Co": 2.73}, "neighbours": {"La": "9 Co (3 at 2.73 and 6 at 3.17 Å), 4 La (1 at 3.10 and 3 at 3.26 Å) and 3 Si at 3.21 Å", "Co": "2 Si at 2.47 Å (180° apart), 6 La (2 at 2.73 and 4 at 3.17 Å) and 4 Co at 2.76 Å", "Si": "6 Co at 2.47 Å and 6 La at 3.21 Å [icosahedron]"}, "lowest_mixture_of_other_formulas": [{"formula": "LaCoSi", "space_group": "P4/nmm", "share_of_atoms": 0.5, "formation_energy_eV_per_atom": -0.642, "structure_is_from": "the Materials Project"}, {"formula": "LaCo3", "space_group": "R-3m", "share_of_atoms": 0.333, "formation_energy_eV_per_atom": -0.036, "structure_is_from": "Alexandria"}, {"formula": "LaCo", "space_group": "P6_3/mmc", "share_of_atoms": 0.167, "formation_energy_eV_per_atom": -0.07, "structure_is_from": "our own calculations"}], "energy_above_that_mixture_meV_per_atom": 223}, "notes_on_the_results": {"notes": ["Another order lies about as low in the rougher runs, and the net moment is small, so the kind of order isn't decided.", "DFT often gives a metal weak moments that the real one lacks, so this one's may not be real.", "In its magnetic order, a distortion strains the crystal by up to 1.0%, which is averaged out in the structure that is given."]}, "run_times": {"relaxation_and_ground_state": ["The learned potential PET-OMat, first guess at the structure, which DFT may not use (6 atoms): 9 s on 4 vCPUs (AMD EPYC).", "r²SCAN single point, 8 runs: from 7 s (6 atoms, 7×7×7 k-mesh, light settings) to 20 s (12 atoms, 200 k-points, spin-polarised, light settings) on 4 vCPUs (AMD EPYC), summing to 1.7 min.", "r²SCAN single point, 5 runs (spin-polarised): from 12 s (12 atoms, 200 k-points, light settings) to 38 s (12 atoms, 500 k-points) on 16 vCPUs (AMD EPYC), summing to 1.9 min.", "r²SCAN relaxation (6 atoms, 500 k-points, 6 steps): 16 s on 4 vCPUs (AMD EPYC).", "r²SCAN relaxation, 4 runs (500 k-points, spin-polarised): from 14 s (6 atoms, 5 steps) to 81 s (12 atoms, 6 steps) on 16 vCPUs (AMD EPYC), summing to 2.3 min.", "r²SCAN single point with band energies (6 atoms, 10×10×10 k-mesh, bands at 609 k-points, spin-polarised): 27 s on 16 vCPUs (AMD EPYC).", "Together these used 82 vCPU-minutes."]}}